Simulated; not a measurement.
{"formula": "Y2MnGa10", "space_group": "I4/mmm", "property": "electric field gradients and quadrupole couplings", "method": {"name": "r²SCAN", "program": "dft", "known_error": "In our tests on 74 crystals, none a known magnet or with a U, 83 quadrupole couplings lay typically 10% from the measured ones, but small ones can be far off, and in four salts with nearly degenerate d orbitals Fe's Mössbauer splittings were mostly 1.6 to 3 times too large."}, "notes": ["The gradients are for atoms at rest. Vzz is the tensor's principal value of largest size. A coupling is the size of eQVzz/h, for the isotope's tabulated quadrupole moment Q (Stone, IAEA, INDC(NDS)-0833, 2021). A site's number counts its element's sites in the structure's order.", "The gradients are those of the magnetic state, whose order, uneven filling of the orbitals or slight distortion can give a site a gradient or an asymmetry that the structure's symmetry forbids. Where it makes a site's atoms differ, the largest is given. An NQR line leaves out the hyperfine field of that order, which would split it.", "The remaining notes are on the crystal's structure and ground state.", "r²SCAN can give a metal moments that are too large, or that the real one lacks, and can choose the wrong order."], "caution": "Some of these results are doubtful; see the notes after them.", "structure": {"cell": {"a": 4.192, "c": 27.532}, "sites": [["Y", "4e", 0, 0, 0.14], ["Mn", "2a", 0, 0, 0], ["Ga", "4d", 0, 0.5, 0.25], ["Ga", "4e", 0, 0, 0.3037], ["Ga", "4e", 0, 0, 0.3907], ["Ga", "8g", 0, 0.5, 0.0522]], "relaxed_in": "r²SCAN", "starting_structure": "a guess, made by putting other elements into a known structure and scaling its cell"}, "values": {"sites": {"Y": {"Vzz_1e21_V_per_m2": 4.78, "asymmetry": 0.0}, "Mn": {"Vzz_1e21_V_per_m2": -3.27, "asymmetry": 0.0, "isotope": "55Mn", "quadrupole_coupling_size_MHz": 26.1, "highest_NQR_line_MHz": 7.82}, "Ga1": {"Vzz_1e21_V_per_m2": -3.53, "asymmetry": 0.0, "Vzz_axis": "along c", "isotope": "69Ga", "quadrupole_coupling_size_MHz": 14.6, "highest_NQR_line_MHz": 7.3}, "Ga2": {"Vzz_1e21_V_per_m2": -1.91, "asymmetry": 0.0, "Vzz_axis": "along c (towards a neighbouring Ga)", "isotope": "69Ga", "quadrupole_coupling_size_MHz": 7.9, "highest_NQR_line_MHz": 3.95}, "Ga3": {"Vzz_1e21_V_per_m2": 0.05, "asymmetry": 0.0, "Vzz_axis": "along c (towards a neighbouring Ga)", "isotope": "69Ga", "quadrupole_coupling_size_MHz": 0.216, "highest_NQR_line_MHz": 0.108}, "Ga4": {"Vzz_1e21_V_per_m2": 7.54, "asymmetry": 0.25, "Vzz_axis": "at right angles to c", "isotope": "69Ga", "quadrupole_coupling_size_MHz": 31.2, "highest_NQR_line_MHz": 15.7}}}, "ground_state": {"method": "r²SCAN", "program": "dft", "energy_above_hull_meV_per_atom": 71, "magnetic_order": "ferromagnetic", "kind_of_order_is_decided_in_this_method": false}, "notes_on_the_results": {"notes": ["At Ga3, a coarser mesh of k-points changes the gradient by 44%.", "By Löwdin's projections, Ga1's p orbital along the axis of Vzz holds 0.76 electrons, and the two across it 0.63 each on average; Ga2's p orbital along the axis of Vzz holds 0.77 electrons, and the two across it 0.79 each on average; Ga4's p orbital along the axis of Vzz holds 0.58 electrons, and the two across it 0.79 each on average. These counts move charge from anions to cations, so they compare only between sites with like neighbours, and to about 0.03 electron. In our tests such counts followed large changes of a gradient, but not always those of about 10%.", "At Y and Mn, a coarser mesh of k-points may change the gradient by up to a quarter, or by 0.04 × 10²¹ V/m² where it is small.", "The remaining notes are on the crystal's structure and ground state.", "The magnetic order is undecided, since the lowest states are too close to rank with confidence."]}, "run_times": {"this_property": ["r²SCAN single point with electric field gradients, 2 runs (13 atoms, spin-polarised): 28 s (400 k-points) and 51 s (1,125 k-points) on 16 vCPUs (AMD EPYC).", "r²SCAN single point (13 atoms, 400 k-points, spin-polarised): 34 s on 16 vCPUs (AMD EPYC).", "Together these used 30 vCPU-minutes."]}}